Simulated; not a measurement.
{"formula": "NiCN2", "space_group": "P6_3/mmc", "property": "electric field gradients and quadrupole couplings", "method": {"name": "r²SCAN", "program": "our DFT code", "known_error": "In our tests on 74 crystals, none a known magnet or with a U, 83 quadrupole couplings lay typically 10% from the measured ones, but small ones can be far off, and in four salts with nearly degenerate d orbitals Fe's Mössbauer splittings were mostly 1.6 to 3 times too large."}, "notes": ["The gradients are for atoms at rest. Vzz is the tensor's principal value of largest size. A coupling is the size of eQVzz/h, for the isotope's tabulated quadrupole moment Q (Stone, IAEA, INDC(NDS)-0833, 2021).", "The gradient at Ni is less sure than the known error says. In our repeats of gradients over 0.3 × 10²¹ V/m² that passed our other checks, our DFT code's and VASP's sizes differed by over a quarter at 17 of 48 sites of Ni and 12 of 44 of Ir, against 4% of all others.", "The gradients are those of the magnetic state, whose order, uneven filling of the orbitals or slight distortion can give a site a gradient or an asymmetry that the structure's symmetry forbids. Where it makes a site's atoms differ, the largest is given. An NQR line leaves out the hyperfine field of that order, which would split it.", "The remaining notes are on the crystal's structure and ground state.", "A non-collinear magnetic order, of which none was calculated, may be lower.", "r²SCAN can choose the wrong magnetic order, or give one to a crystal that really has none."], "caution": "The crystal's structure or ground state is in some doubt; see the notes after the results.", "structure": {"cell": {"a": 3.13, "c": 9.236}, "sites": [["Ni", "2a", 0, 0, 0], ["C", "2c", "1/3", "2/3", 0.25], ["N", "4f", "1/3", "2/3", 0.1172]], "relaxed_in": "r²SCAN", "starting_structure": "a measured one from the Crystallography Open Database"}, "values": {"sites": {"Ni": {"Vzz_1e21_V_per_m2": 0.69, "asymmetry": 0.0, "isotope": "61Ni", "quadrupole_coupling_size_MHz": 2.7, "highest_NQR_line_MHz": 1.35}, "C": {"Vzz_1e21_V_per_m2": -3.94, "asymmetry": 0.0}, "N": {"Vzz_1e21_V_per_m2": 1.15, "asymmetry": 0.0, "Vzz_axis": "along c (towards a neighbouring C)", "isotope": "14N", "quadrupole_coupling_size_MHz": 0.568, "highest_NQR_line_MHz": 0.426}}}, "ground_state": {"method": "r²SCAN", "program": "our DFT code", "energy_above_hull_meV_per_atom": 48, "magnetic_order": "antiferromagnetic"}, "notes_on_the_results": {"notes": ["By Löwdin's projections, N's p orbital along the axis of Vzz holds 1.36 electrons, and the two across it 1.42 each on average. These counts move charge from anions to cations, so they compare only between sites with like neighbours, and to about 0.03 electron. In our tests an imbalance of under 0.2 electron followed the gradient poorly.", "The remaining notes are on the crystal's structure and ground state.", "Without a U, the gap in r²SCAN of a compound with moments on an open d shell can be several times too narrow."]}, "run_times": {"this_property": ["Our DFT code, r²SCAN single point with electric field gradients (8 atoms, 576 k-points, spin-polarised): 20 s on 4 vCPUs (AMD EPYC).", "Our DFT code, r²SCAN single point (8 atoms, 576 k-points, spin-polarised): 21 s on 4 vCPUs (AMD EPYC).", "Together these used 2.7 vCPU-minutes."]}}